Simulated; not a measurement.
{"formula": "EuAg2SnS4", "space_group": "I222", "property": "effective masses", "method": {"name": "r²SCAN without spin–orbit coupling or phonons, as the bare bands' conductivity masses, averaged over each edge's carriers at 300 K", "program": "The DFT code and BoltzTraP2 26.3.1", "known_error": "We have no test on magnets or on bands as narrow as its holes', whose masses depend strongly on the functional, and whose real carriers often hop as small polarons."}, "notes": ["A carrier's mass is the harmonic mean over directions.", "The distance to the next band is the least at one k-point, among the states within 0.1 eV of the edge.", "The moments are held in their order, which a real crystal may have lost at 300 K. Another order, even of nearly the same energy, can halve or double a heavy mass.", "Values are capped at 50 mₑ. A heavier mass is only rough, and the interpolation's noise can make it far too light.", "r²SCAN puts europium's filled 4f states too high, so the holes here may be theirs where a real crystal's aren't.", "The remaining notes are on the crystal's structure and ground state.", "r²SCAN can make the volume of a compound of divalent Eu 5% too small.", "r²SCAN puts europium's filled 4f states too high, so the real gap may be much wider than r²SCAN's.", "The ground state's two gaps alone don't show whether spin–orbit coupling has inverted the bands.", "With spin–orbit coupling a gap in r²SCAN is usually too narrow, unless the bands are inverted, so it needn't be nearer the real one than the gap without.", "r²SCAN can choose the wrong magnetic order, or give one to a crystal that really has none."], "caution": "Some of these results are doubtful; see the notes after them.", "structure": {"cell": {"a": 6.927, "b": 7.088, "c": 7.686}, "sites": [["Ag", "4i", 0, 0, 0.3063], ["Eu", "2b", 0.5, 0, 0], ["Sn", "2d", 0, 0.5, 0], ["S", "8k", 0.2018, 0.3049, 0.1801]], "relaxed_in": "r²SCAN", "starting_structure": "a calculated one from the Open Quantum Materials Database"}, "values": {"electron_mass_mₑ": 0.31, "electron_masses_by_direction_mₑ": {"along a": 0.22, "along b": 0.34, "along c": 0.47}, "electron_density_of_states_mass_mₑ": 0.31, "effective_density_of_conduction_states_at_300_K_per_cm3": 4.4e+18, "distance_to_the_next_conduction_band_of_its_spin_eV": 0.55, "hole_mass_mₑ": "over 50", "hole_masses_by_direction_mₑ": {"along b": "over 50", "along a": "over 50", "along c": "over 50"}, "hole_density_of_states_mass_mₑ": 40, "effective_density_of_valence_states_at_300_K_per_cm3": 6.3e+21, "distance_to_the_next_valence_band_of_its_spin_eV": 0.0}, "ground_state": {"method": "r²SCAN", "program": "dft", "energy_above_hull_meV_per_atom": 42, "magnetic_order": "antiferromagnetic", "kind_of_order_is_decided_in_this_method": false}, "notes_on_the_results": {"notes": ["Spin–orbit coupling, which is left out, takes much of r²SCAN's gap, so the real masses may be far from these, and even several times lighter.", "Holes: 160 mₑ along b, 190 along a and 390 along c, with a harmonic mean of 210. Their density-of-states mass, with all bands and valleys, is 39.9 mₑ. At the edge's own wavevector, the next band of its spin lies 0.04 eV lower. Among the states within 0.1 eV of the edge, that vertical distance falls to zero.", "HSE06 puts a band edge in another valley, so the masses may differ from these.", "The gap of these bands, 0.27 eV, is well under HSE06's, 1.02, so a light band's mass is probably too light.", "The magnetic cell is twice as large as the crystal's primitive cell. That folds the bands, so the next band can be the same one, brought from another wavevector.", "A check of the slopes at some points suggests that the interpolation makes the holes about 12% too heavy.", "The remaining notes are on the crystal's structure and ground state.", "The magnetic order is undecided, since the lowest states are too close to rank with confidence."]}, "run_times": {"this_property": ["r²SCAN single point with band energies, 6 runs (16 atoms, 96 k-points, spin-polarised): from 29 s (bands at 36 k-points) to 5.9 min (bands at 320 k-points) on 16 vCPUs (Intel Xeon), summing to 12 min.", "BoltzTraP2, band interpolation and Boltzmann transport (16 atoms, 18 bands, 254 irreducible k-points): 12 s on 4 vCPUs (Intel Xeon).", "Together these used 3.2 vCPU-hours."]}}